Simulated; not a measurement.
{"formula": "Y2Pt6Si", "space_group": "C2/m", "property": "Bader charges", "method": {"name": "r²SCAN, with Bader's analysis of the density", "program": "our DFT code", "known_error": "In our tests on over 100 crystals, our DFT code's and VASP's mean charges of an element differed by 0.01 e in the median, and by about 0.3 e at most, in perchlorates, where our DFT code's match a calculation with all the electrons."}, "notes": ["A Bader charge is not an oxidation state: in a salt it's usually smaller, and in an alloy it also counts how the atoms share the space.", "Our own script averages the atoms' charges, and gives any maximum of the density on a bond between two like atoms of a non-metal or metalloid to those atoms.", "Electrons between the atoms, as in an electride, count as an atom's unless the density has a maximum there.", "The values leave out spin–orbit coupling."], "values": {"mean_charges_e": {"Y": 1.86, "Pt": -0.89, "Si": 1.59}, "mean_basin_volumes_Å3": {"Y": 13.7, "Pt": 20.6, "Si": 8.2}}, "structure": {"cell": {"a": 9.628, "b": 5.586, "c": 6.101, "beta": 104.3}, "sites": [["Y", "4i", 0.3557, 0, 0.1414], ["Pt", "4i", 0.1226, 0, 0.7037], ["Pt", "8j", 0.1325, 0.2547, 0.3048], ["Si", "2a", 0, 0, 0]], "relaxed_in": "r²SCAN", "starting_structure": "a calculated one from the Alexandria database"}, "ground_state": {"method": "r²SCAN", "program": "our DFT code", "energy_above_hull_meV_per_atom": 29, "magnetic_order": "none"}, "notes_on_the_results": {"notes": ["The remaining notes are on the crystal's structure and ground state.", "The crystal lies 29 meV per atom above another structure of this formula, one built by analogy with a form of Y₂Pt₆B, in space group R-3m."]}, "run_times": {"this_property": ["Our DFT code, r²SCAN single point with Bader charges (9 atoms, 567 k-points): 16 s on 16 vCPUs (AMD EPYC)."]}}